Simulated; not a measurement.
{"material": "amorphous Zn₈₀Al₁₅In₅ oxide", "nominal_atomic_percent": {"Al": 7.14, "In": 2.38, "O": 52.38, "Zn": 38.1}, "how_its_cells_were_made": "The learned potential PET-MAD-S 1.6 cooled 6 melts of about 102 atoms (starting temperature 2300 to 2700 K) at 50 to 60 K/ps, with its pressure corrected to DFT's, to 45% of their starting temperature, and then to 300 K in a few ps. VASP, in r²SCAN+rVV10 without spin, then relaxed each glass's atoms and volume at 0 K. Springs kept the hot anions from pairing. So fast a quench leaves more disorder than a real glass has, and the composition may really crystallise or unmix.", "cell": "Number 4 of 6. One cell's values scatter about the glass's.", "atoms_in_the_cell": {"Al": 8, "In": 2, "O": 55, "Zn": 40}, "structure": {"method": "A learned potential's quench, last relaxed in r²SCAN+rVV10 by our DFT code.", "cubic_cell_side_angstrom": 10.842, "positions_angstrom": {"Al": [[5.97, 5.26, 1.05], [1.76, 2.04, 9.66], [3.19, 4.43, 2.38], [2.85, 8.77, 5.94], [8.88, 5.34, 1.72], [7.52, 2.24, 4.67], [7.9, 7.35, 10.74], [7.77, 7.5, 4.05]], "In": [[4.86, 0.65, 10.28], [8.36, 10.02, 5.36]], "O": [[7.06, 0.9, 5.81], [8.94, 1.67, 8.0], [7.77, 1.39, 3.12], [9.3, 6.21, 0.21], [3.65, 9.83, 9.51], [8.65, 1.19, 0.49], [2.77, 3.29, 8.88], [4.34, 9.66, 6.32], [0.28, 2.04, 2.39], [6.54, 10.47, 9.15], [5.68, 2.26, 0.5], [7.2, 9.2, 3.79], [2.45, 6.11, 8.85], [0.32, 2.83, 10.3], [8.67, 8.86, 0.23], [2.14, 10.36, 2.03], [0.32, 6.6, 5.18], [2.97, 2.87, 3.13], [6.24, 3.4, 4.53], [8.65, 6.63, 2.87], [3.99, 2.07, 5.91], [10.08, 7.22, 7.89], [0.52, 7.62, 2.01], [3.48, 7.81, 0.7], [5.88, 10.18, 0.99], [1.97, 9.58, 4.63], [5.24, 4.82, 7.23], [3.47, 7.16, 5.58], [4.89, 7.41, 8.3], [2.43, 4.47, 6.32], [8.92, 7.88, 5.34], [7.47, 4.36, 1.42], [10.08, 10.33, 3.49], [10.41, 4.47, 7.84], [8.95, 3.05, 5.21], [4.87, 0.54, 3.73], [2.78, 1.3, 0.06], [6.95, 8.96, 6.67], [1.69, 8.65, 7.24], [4.59, 8.46, 3.31], [10.19, 10.27, 6.32], [8.09, 3.83, 9.32], [2.24, 4.71, 0.91], [7.61, 6.87, 9.09], [5.5, 1.97, 8.54], [1.05, 8.78, 10.09], [1.24, 0.94, 8.41], [8.06, 5.38, 6.69], [6.29, 6.68, 4.61], [5.24, 4.93, 10.29], [4.81, 5.06, 2.31], [10.3, 4.61, 2.5], [0.6, 1.92, 5.44], [2.57, 5.82, 3.28], [6.5, 6.96, 0.9]], "Zn": [[3.76, 6.11, 7.21], [10.55, 6.48, 3.4], [5.61, 8.56, 5.16], [8.06, 7.46, 7.24], [10.6, 1.16, 7.21], [0.48, 3.65, 1.16], [2.04, 5.85, 5.1], [6.43, 10.71, 2.77], [4.32, 3.11, 7.51], [4.48, 6.56, 3.71], [3.7, 7.69, 9.68], [4.67, 2.49, 3.99], [6.08, 5.83, 8.66], [8.72, 3.5, 7.24], [3.31, 4.72, 10.11], [7.63, 10.43, 10.76], [6.47, 4.98, 5.64], [9.59, 0.78, 2.15], [9.21, 5.47, 9.13], [5.06, 0.5, 5.75], [6.33, 3.25, 9.78], [5.57, 9.2, 8.05], [5.25, 8.39, 1.46], [3.52, 10.06, 3.37], [0.96, 7.37, 8.7], [9.33, 2.34, 9.85], [0.54, 0.11, 4.85], [9.95, 5.74, 6.38], [2.28, 2.72, 5.49], [1.91, 10.05, 8.58], [7.29, 2.38, 1.48], [2.52, 9.64, 0.33], [10.44, 8.23, 0.37], [10.7, 8.35, 6.31], [10.4, 2.92, 3.98], [2.13, 1.48, 1.92], [1.42, 4.43, 7.99], [7.11, 0.99, 7.88], [2.16, 6.74, 1.54], [0.76, 9.28, 2.92]]}}, "density": {"method": "The volume that VASP's r²SCAN+rVV10 gave after the learned potential's quench.", "known_error": "It was 4% from the measured density (root mean square) in 45 oxide glasses and dense films.", "g_per_cm3": 5.13}, "thermal_conductivity": {"method": "Calculated by the harmonic theory of Allen and Feldman, in r²SCAN+rVV10 without spin, by our plane-wave PAW DFT code. That relaxed the cell's atoms again at its volume, to 0.003 eV/Å, and found its force constants by perturbation theory, at 500 eV and Γ. They were interpolated to 4×4×4 wavevectors, with the long-ranged forces of the Born charges. A mode's diffusivity sums its couplings to the others by the heat flux, and we gave that sum's delta function a Gaussian's standard deviation of 0.97 meV, which is four spacings of the lower half of the modes. The modes have Bose–Einstein statistics, and the structure is frozen at every temperature. Anharmonicity, the long free paths of sound waves, any electrons' heat and a film's interfaces are left out.", "known_error": "It usually reads low, and it failed its check on films. For about 55 bulk oxide glasses at room temperature, it gave a median 0.8 of the measured value, and 0.65 to 1.1 for eight in ten. About a quarter of those were measured as diffusivities, which we multiplied by our own heat capacities. For 19 oxide and nitride films the median was 0.8 too, but that range was 0.5 to 1.6, and it predicted the changes between one laboratory's films no better than assuming none. In–Zn and In–Ga–Zn oxides read 0.45 to 0.75, and no oxide of Hf or Zr could be checked. Other temperatures are nearly unchecked, and the cold values can be much lower still, as Si₃N₄'s was at 100 K.", "at_300_k_w_per_m_k": 0.729, "along_x_y_and_z_at_300_k_w_per_m_k": [0.74, 0.734, 0.714], "by_temperature_w_per_m_k": {"100 K": 0.43, "150 K": 0.554, "200 K": 0.636, "250 K": 0.692, "300 K": 0.729, "400 K": 0.775, "500 K": 0.799, "600 K": 0.814}}, "dielectric_response": {"method": "Perturbation theory in r²SCAN+rVV10 by our DFT code, on a shifted 2×2×2 mesh, with the ions' part from the harmonic modes at Γ. One soft mode can dominate that part in a cell.", "known_error": "These weren't themselves checked against measurements. In 356 oxide cells both constants were a median 2% above those of a method in VASP, whose static constant erred by about 25% against measured oxides. That one was 1.6 to 1.8 times too high for five of nine films with much La or Zr, and only 0.4 to 0.6 of the four highest measured constants, those of Nb₂O₅, SrTa₂O₆, LaLuO₃ and a bismuth borate.", "electronic_dielectric_constant": 3.85, "static_dielectric_constant": 11.3, "mean_born_charges_e": {"Al": 2.63, "In": 3.18, "O": -2.0, "Zn": 2.07}}, "run_times": ["r²SCAN+rVV10 relaxation, perturbation theory with a field and Allen–Feldman sums in our DFT code (105 atoms): 761 s on 16 vCPUs (AMD EPYC)."]}